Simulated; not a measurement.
{"formula": "Lu2Sn2O7", "space_group": "Fd-3m", "property": "point defect", "of": {"defect": "interstitial H"}, "method": {"name": "DD-RSH-CAM supercell at one k-point, with the atoms held where r²SCAN left them after a search in PBEsol, and corrected for its size", "program": "VASP 6.6.1, with our DFT code for the band gap and the permittivities, and pydefect 0.10.1 for the correction", "known_error": "Hydrogen's levels were 0.13 eV from measured ones on average in eight semiconductors, though in wide gaps it came out deep where a shallow state is also seen."}, "notes": ["Charges from +1 to −1 were calculated, in a supercell of 88 atoms whose images lie 10.3 Å apart. There, at one mean-value k-point, away from Γ, VASP relaxed twelve defect structures with PBEsol, and then, with r²SCAN, the best at each charge that the defect held. A relaxation stops, often at its first step in the second functional, once it is predicted to gain under 4 meV more in the first or 8 meV in the second, and that gain is counted. One that runs out of steps may have up to 50 meV left. The size correction (after Kumagai and Oba) uses a static permittivity of 21.", "VASP then ran DD-RSH-CAM on four of the defect's structures and on the perfect cell, with the atoms held. Those are the states that were stable in r²SCAN or might become so, and the hybrid hasn't tested any other charge. The valence-band top is the perfect cell's highest level, moved by r²SCAN's step from its k-point to the true top, and the gap of 5.6 eV is DD-RSH-CAM's by our DFT code. These values leave out spin–orbit coupling, which narrows the ground state's gap by 0.02 eV. DD-RSH-CAM's share of exact exchange falls from 100% at short range to 25% at long range, which is the inverse of the crystal's electronic permittivity, and is half way between at 0.3 Å.", "Only its likeliest places were calculated, so a lower one may have been missed. Only the nearest neighbours are listed, so longer bonds may be left out.", "In our tests on nine oxides of Zn, Cd or main-group metals, DD-RSH-CAM's gap was always wider than the measured one, by 0.7 eV on average. So this gap may be too wide, and levels may lie nearer one edge or both than is given.", "The remaining notes are on the crystal's structure and ground state.", "The gap in r²SCAN is typically 20 to 30% too narrow, by our tests."], "structure": {"origin_choice": 2, "cell": {"a": 10.3}, "sites": [["Lu", "16c", 0, 0, 0], ["Sn", "16d", 0.5, 0.5, 0.5], ["O", "8a", 0.125, 0.125, 0.125], ["O", "48f", 0.4098, 0.125, 0.125]], "relaxed_in": "r²SCAN", "starting_structure": "a calculated one from the Materials Project"}, "values": {"host_band_gap_eV": 5.64, "stable_charges": [1, -1], "transition_levels": [{"charges": "+1/-1", "above_valence_band_eV": 4.55, "below_conduction_band_eV": 1.09}]}, "ground_state": {"method": "r²SCAN", "program": "our DFT code", "energy_above_hull_meV_per_atom": 0, "magnetic_order": "none"}, "notes_on_the_results": {"notes": ["As the Fermi level rises through the gap, the defect's charge goes from +1 to −1. (+1/−1) lies 4.55 eV above the valence-band top and 1.09 eV below the conduction-band bottom. It takes more than one electron at once (negative U), and there the charge 0 lies 1.07 eV higher.", "Counting from the valence-band top, the study from r²SCAN's energies, in HSE06's gap of 4.4 eV, has (+1/−1) at 3.37 eV. That puts (+1/−1) 1.05 eV below HSE06's conduction-band bottom.", "At a charge of +1, it has 1 O at 0.99 Å. At a charge of −1, it has 4 Sn at 2.14 Å and 6 O at 2.35 Å."]}, "run_times": {"this_property": ["Our DFT code, r²SCAN DFPT permittivity and Born charges with their ground state (22 atoms, 4×4×4 k-mesh, further k-points of its own for the field's response): 29 s on 4 vCPUs (Intel Xeon 6975P-C).", "Our DFT code, RPA@r²SCAN dielectric matrix at one q-point with its ground state (22 atoms, 4 k-points, 1,140 empty bands, 150 eV screening cutoff): 30 s on 16 vCPUs (AMD EPYC).", "Our DFT code, DD-RSH-CAM single point (22 atoms, 3×3×3 k-mesh): 39 s on 16 vCPUs (AMD EPYC).", "Our DFT code, r²SCAN single point (22 atoms, 4×4×4 k-mesh): 11 s on 4 vCPUs (AMD EPYC).", "Our DFT code, HSE06 single point (22 atoms, 3×3×3 k-mesh): 21 s on 16 vCPUs (AMD EPYC).", "Our DFT code, r²SCAN single point with band energies (22 atoms, 4×4×4 k-mesh, bands at 4 k-points): 11 s on 4 vCPUs (AMD EPYC).", "Our DFT code, r²SCAN DFPT Γ-point phonons, permittivity and Born charges with their ground state (22 atoms, 4×4×4 k-mesh, further k-points of its own for the field's response): 65 s on 16 vCPUs (AMD EPYC).", "pydefect, finite-size charge corrections, 18 runs: 2 to 6 s each on 4 vCPUs, summing to 49 s.", "Its runs, timed or not, include those on the perfect crystal, and the semilocal search for the defect's structures."]}}